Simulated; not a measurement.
{"formula": "Ba3MgU2O9", "space_group": "P-3m1", "property": "orbital make-up of the electronic states", "method": {"name": "r²SCAN+U (U = 1 eV on uranium), with Löwdin's projections of the states", "program": "dft", "known_error": "We haven't tested it with a U on an f shell, and without a U another choice of orbitals often changes a share by 10 to 60% of itself, and typically moves a centre by 0.1 eV, or by 0.3 for an early metal's d and 0.7 for a metal's p."}, "notes": ["The DFT code projects the states on free atoms' orbitals, made orthogonal by Löwdin's method, and our own script averages over energy, so counts and shares are approximate.", "A shell's centre is the mean energy of the middle 80% of its filled states, over all its element's atoms, and its marks are the means around their 10% and 90% points. Its count includes its share of the bonds, so a formally empty shell has one too.", "What a shell has below the lowest energy that is counted, as in the 2s bands of N, O and F, is left out, so its count can be short.", "Energies are from the valence-band top, and states are counted down to −12 eV, or −17 for Ba 5p. A shell may have gaps between its marks, so its centre is a mean and needn't be a level. Weight in a distant band can pull a mark far out, and the centre too.", "The U lowers the filled states of the shell that it acts on and raises the empty ones, so these figures depend on its size.", "In reality the 5f states of U are much changed by spin–orbit coupling and by correlation, which are left out, so their figures are only a rough guide.", "The shares of the highest filled and the lowest empty state are means over any states that are degenerate with them. Those within 0.3 eV can differ, since a flatter band nearby can outweigh that state.", "The rest of the states lies in shells that aren't named, such as most elements' outer s, or in no orbital, as between the atoms. Most metals' empty p shells aren't projected on, so their neighbours' counts and shares take in part of that weight.", "The empty d shell of Ba is projected on for the shares, and not for the counts.", "The d shells of Ba and U are wide enough to take in part of the neighbours' states, so their weight in the filled states can be too high.", "These states are calculated without spin–orbit coupling, which would split Ba 5p.", "The remaining notes are on the crystal's structure and ground state.", "The ground state's moments on uranium are the spins alone, without the orbital moments that spin–orbit coupling brings. The real moments on uranium, and their order, may be quite different, or they may vanish.", "In our tests on UO₂, CeO₂ and CeF₃, the gap in r²SCAN+U was about 1 to 3 eV too narrow (against the measured gaps in Chen and Kaltsoyannis, J. Phys. Chem. C 126, 11426, 2022; Lukens et al., Chemical Science, 2023; and Itoh et al., Journal of Luminescence, 2009).", "With spin–orbit coupling a gap in r²SCAN+U is usually too narrow, so it needn't be nearer the real one than the gap without.", "r²SCAN+U can choose the wrong magnetic order, or give one to a crystal that really has none."], "caution": "The crystal's structure or ground state is in some doubt; see the notes after the results.", "structure": {"cell": {"a": 6.034, "c": 7.456}, "sites": [["Ba", "1a", 0, 0, 0], ["Ba", "2d", "1/3", "2/3", 0.3485], ["Mg", "1b", 0, 0, 0.5], ["U", "2d", "1/3", "2/3", 0.8213], ["O", "3e", 0.5, 0, 0], ["O", "6i", 0.1665, 0.8335, 0.6649]], "relaxed_in": "r²SCAN+U (U = 1 eV on uranium)", "starting_structure": "a calculated one from the Alexandria database"}, "values": {"filled_shells": {"Ba 5p": {"electrons_per_atom": 5.9, "centre_eV": -12.22, "lower_mark_eV": -12.5, "upper_mark_eV": -11.7}, "U 6d": {"electrons_per_atom": 1.6, "centre_eV": -3.95, "lower_mark_eV": -4.8, "upper_mark_eV": -2.8}, "U 5f": {"electrons_per_atom": 2.6, "centre_eV": -1.65, "lower_mark_eV": -3.5, "upper_mark_eV": 0.0}, "O 2p": {"electrons_per_atom": 4.9, "centre_eV": -2.88, "lower_mark_eV": -4.5, "upper_mark_eV": -1.5}}, "shares_within_0.3_eV_of_the_valence_band_top_percent": {"U 5f": 99, "Ba 5d": 1, "the rest": 1}, "shares_within_0.3_eV_of_the_conduction_band_bottom_percent": {"U 5f": 86, "O 2p": 5, "U 6d": 4, "Ba 5d": 3, "the rest": 2}, "shares_of_the_highest_filled_state_percent": {"U 5f": 99, "the rest": 1}, "shares_of_the_lowest_empty_state_percent": {"U 5f": 82, "U 6d": 8, "Ba 5d": 7, "O 2p": 2, "the rest": 1}}, "ground_state": {"method": "r²SCAN+U", "program": "dft", "energy_above_hull_meV_per_atom": 0, "magnetic_order": "antiferromagnetic"}, "notes_on_the_results": {"notes": ["The highest energy at which Ba 5p holds most of the states is −11.96 eV, and the next band begins 6.65 eV above that.", "The remaining notes are on the crystal's structure and ground state.", "One compound that might be among its lowest competing phases, Ba₁₇U₁₁O₄₂ (from the Materials Project, space group P-1, with 70 atoms in its primitive cell), went uncalculated, so the energy above the hull may be too low.", "The electrons with a U may settle in several states, and this is the lowest that a search found in this cell."]}, "run_times": {"this_property": ["r²SCAN+U single point with density of states, 2 runs (15 atoms, 100 k-points, 968-point k-mesh for the density of states, spin-polarised): 2.2 to 3.0 min each on 16 vCPUs (Intel Xeon).", "Of these, the runs added for the analysis of the shells (methods run: r²SCAN+U) used 48 vCPU-minutes.", "Of these, the runs added for the analysis of the band edges (methods run: r²SCAN+U) used 36 vCPU-minutes.", "A calculation may also rest on runs that weren't added for it."]}}